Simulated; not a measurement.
{"formula": "HfTiNi2Cu2Ga2", "space_group": "P-4m2", "property": "orbital make-up of the electronic states", "method": {"name": "r²SCAN, with Löwdin's projections of the states", "program": "our DFT code", "known_error": "In our tests on 61 crystals, our DFT code and VASP agreed within 0.05 eV on a centre and 1 point on a share nine times in ten, but another choice of orbitals often changes a share by 10 to 60% of itself, and typically moves a centre by 0.1 eV, or by 0.3 for an early metal's d and 0.7 for a metal's p."}, "notes": ["Our DFT code projects the states on free atoms' orbitals, made orthogonal by Löwdin's method, and our own script averages over energy, so counts and shares are approximate.", "A shell's centre is the mean energy of the middle 80% of its filled states, over all its element's atoms, and its marks are the means around their 10% and 90% points. Its count includes its share of the bonds, so a formally empty shell has one too.", "Energies are from the Fermi level, and states are counted down to −12 eV, or −17 for Hf 5d, Ti 3d, Ga 4s and Ga 4p. A shell may have gaps between its marks, so its centre is a mean and needn't be a level. Weight in a distant band can pull a mark far out, and the centre too.", "Densities of states are of both spins, and are converged to about 5%, except beside narrow peaks and in dips. Those at the Fermi level are averaged over about 0.1 eV, so beside a steep edge they take in its tail.", "The rest of the states lies in shells that aren't named, such as most elements' outer s, or in no orbital, as between the atoms. Most metals' empty p shells aren't projected on, so their neighbours' counts and shares take in part of that weight.", "These states are calculated without spin–orbit coupling, which would split Hf 5d."], "structure": {"cell": {"a": 4.219, "c": 6.03}, "sites": [["Hf", "1a", 0, 0, 0], ["Ti", "1c", 0.5, 0.5, 0.5], ["Ni", "2g", 0, 0.5, 0.2627], ["Cu", "2g", 0, 0.5, 0.7349], ["Ga", "1b", 0.5, 0.5, 0], ["Ga", "1d", 0, 0, 0.5]], "relaxed_in": "r²SCAN", "starting_structure": "a calculated one from the Open Quantum Materials Database"}, "values": {"filled_shells": {"Hf 5d": {"electrons_per_atom": 3.3, "centre_eV": -2.91, "lower_mark_eV": -6.4, "upper_mark_eV": -0.4}, "Ti 3d": {"electrons_per_atom": 3.0, "centre_eV": -2.19, "lower_mark_eV": -5.1, "upper_mark_eV": -0.3}, "Ni 3d": {"electrons_per_atom": 8.8, "centre_eV": -2.09, "lower_mark_eV": -3.4, "upper_mark_eV": -1.0}, "Cu 3d": {"electrons_per_atom": 9.7, "centre_eV": -3.72, "lower_mark_eV": -4.5, "upper_mark_eV": -2.3}, "Ga 4s": {"electrons_per_atom": 1.2, "centre_eV": -7.55, "lower_mark_eV": -9.3, "upper_mark_eV": -3.2}, "Ga 4p": {"electrons_per_atom": 2.8, "centre_eV": -3.5, "lower_mark_eV": -6.2, "upper_mark_eV": -0.7}}, "states_at_the_fermi_level_per_eV_per_atom": 0.39, "mean_states_per_eV_per_atom_in_ranges_from_the_fermi_level": {"−1.5 to 0 eV": 0.67, "−0.3 to 0 eV": 0.57, "0 to 0.3 eV": 0.27, "0 to 1.5 eV": 0.4}, "shares_at_the_fermi_level_percent": {"Ni 3d": 26, "Ti 3d": 25, "Hf 5d": 20, "Ga 4p": 13, "Cu 3d": 9, "Ga 4s": 1, "the rest": 7}, "states_at_the_fermi_level_per_eV_per_atom_of_its_element": {"Hf 5d": 0.61, "Ti 3d": 0.76, "Ni 3d": 0.4, "Cu 3d": 0.14, "Ga 4s": 0.011, "Ga 4p": 0.2}}, "ground_state": {"method": "r²SCAN", "program": "our DFT code", "energy_above_hull_meV_per_atom": 40, "magnetic_order": "none"}, "notes_on_the_results": {"notes": ["Within 1.5 eV of the Fermi level the density of states, per eV and atom and averaged over about 0.1 eV, is highest (1.03) at the upper end of that range. Within 1.5 eV of the Fermi level it is lowest (0.20) at +0.35 eV."]}, "run_times": {"this_property": ["Our DFT code, r²SCAN single point with density of states (8 atoms, 486 k-points, 2,816-point k-mesh for the density of states): 30 s on 16 vCPUs (AMD EPYC)."]}}